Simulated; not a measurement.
{"formula": "InS2BrO8", "space_group": "C2/m", "property": "electric field gradients and quadrupole couplings", "method": {"name": "r²SCAN", "program": "dft", "known_error": "In our tests on 74 crystals, 83 quadrupole couplings of various elements lay typically 10% from the measured ones, and within 25% four times in five, though small ones can be far off."}, "notes": ["The gradients are for atoms at rest. Vzz is the tensor's principal value of largest size. A coupling is the size of eQVzz/h, for the isotope's tabulated quadrupole moment Q (Stone, IAEA, INDC(NDS)-0833, 2021). A site's number counts its element's sites in the structure's order.", "Spin–orbit coupling is left out, which can move the gradients at and beside In. In our tests it moved some heavy elements' by next to nothing, and Bi's in Bi₂Se₃ by over half.", "The remaining notes are on the crystal's structure and ground state.", "The gap in r²SCAN is typically 20 to 30% too narrow, by our tests."], "caution": "Some of these results are doubtful; see the notes after them.", "values": {"sites": {"In": {"Vzz_1e21_V_per_m2": 5.59, "asymmetry": 0.57, "isotope": "115In", "quadrupole_coupling_size_MHz": 104, "highest_NQR_line_MHz": 16.9}, "S": {"Vzz_1e21_V_per_m2": 1.24, "asymmetry": 1.0, "isotope": "33S", "quadrupole_coupling_size_MHz": 2.08, "highest_NQR_line_MHz": 1.2}, "Br": {"Vzz_1e21_V_per_m2": 159, "asymmetry": 0.01, "Vzz_axis": "towards a neighbouring O", "isotope": "79Br", "quadrupole_coupling_size_MHz": 1187, "highest_NQR_line_MHz": 594}, "O1": {"Vzz_1e21_V_per_m2": 15.6, "asymmetry": 0.06, "isotope": "17O", "quadrupole_coupling_size_MHz": 9.69, "highest_NQR_line_MHz": 2.9}, "O2": {"Vzz_1e21_V_per_m2": 15.5, "asymmetry": 0.7, "isotope": "17O", "quadrupole_coupling_size_MHz": 9.61, "highest_NQR_line_MHz": 2.67}, "O3": {"Vzz_1e21_V_per_m2": 15.5, "asymmetry": 0.15, "isotope": "17O", "quadrupole_coupling_size_MHz": 9.57, "highest_NQR_line_MHz": 2.86}}}, "structure": {"cell": {"a": 9.148, "b": 5.358, "c": 8.314, "beta": 104.87}, "sites": [["In", "2a", 0, 0, 0], ["S", "4i", 0.2996, 0, 0.7918], ["Br", "2c", 0, 0, 0.5], ["O", "4i", 0.1881, 0, 0.8905], ["O", "4i", 0.2289, 0, 0.6092], ["O", "8j", 0.1042, 0.2761, 0.1727]], "relaxed_in": "r²SCAN", "starting_structure": "a calculated one from the Alexandria database"}, "ground_state": {"method": "r²SCAN", "program": "dft", "energy_above_hull_meV_per_atom": 48, "magnetic_order": "none"}, "notes_on_the_results": {"notes": ["By Löwdin's projections, Br's p orbital along the axis of Vzz holds 0.70 electrons, and the two across it 1.98 each on average. These counts move charge from anions to cations, so they compare only between sites with like neighbours, and to about 0.03 electron. In our tests such counts followed large changes of a gradient, but not always those of about 10%.", "Where the asymmetry is near 1, Vzz's sign and axis say little."]}, "run_times": {"this_property": ["r²SCAN single point with electric field gradients (12 atoms, 196 k-points): 17 s on 4 vCPUs (Intel Xeon).", "r²SCAN single point (12 atoms, 196 k-points): 28 s on 4 vCPUs (Intel Xeon).", "Together these used 3.0 vCPU-minutes."]}}